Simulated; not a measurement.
{"formula": "YMn7O12", "space_group": "Im-3", "property": "shifts of the vibrations at Γ with pressure", "method": {"name": "harmonic modes at Γ, from force constants by displacements in r²SCAN+U, in cells with 2% less and more volume, with the shape and atoms relaxed, in the same magnetic order", "program": "The DFT code, with our own scripts for the modes and their slopes", "known_error": "In our only test on a metal, Sb, the slope was nearly twice the measured one, while in 14 insulators without moments, half of 62 measured slopes, all under 10 cm⁻¹ per GPa, were met within 0.4."}, "notes": ["A Grüneisen parameter is −d ln ν/d ln V, and a slope is that times the frequency over the bulk modulus, both at zero pressure and 0 K.", "In our tests, two codes' Grüneisen parameters differed by up to 0.15 for lines above 170 cm⁻¹, and mostly by up to 0.4 for those from 90 to 150, and none under 90 was compared. For a line near 90 cm⁻¹ that pressure softens fast, they were −5.9 and −4.4.", "In our tests on 20 non-magnetic metals in r²SCAN, 1.5 times the k-points along each axis changed the highest line's Grüneisen parameter by 3% or less in 18, and by 10 and 14% in the other two.", "The k-points can move a metal's low modes far: in our tests a denser mesh raised one by half in one metal, and made a large imaginary one real in another.", "The remaining notes are on the crystal's structure and ground state.", "r²SCAN+U can choose the wrong magnetic order, or give one to a crystal that really has none."], "caution": "Some of these results are doubtful; see the notes after them.", "structure": {"cell": {"a": 7.433}, "sites": [["Y", "2a", 0, 0, 0], ["Mn", "6b", 0, 0.5, 0.5], ["Mn", "8c", 0.25, 0.25, 0.25], ["O", "24g", 0, 0.1734, 0.3047]], "relaxed_in": "r²SCAN+U (U = 1.7 eV on Mn)", "starting_structure": "a calculated one from the Open Quantum Materials Database"}, "values": {"highest_mode_slope_cm-1_per_GPa": 4.8, "highest_mode_gruneisen_parameter": 1.63, "least_gruneisen_parameter_of_modes_from_50_cm-1": -0.5, "modes": [{"frequency_cm-1": 72, "symmetry": "Tu", "allowed_in": "infrared", "gruneisen_parameter": 10.7, "slope_cm-1_per_GPa": 3.8, "kinetic_energy_and_motion": "Y 75%"}, {"frequency_cm-1": 84, "symmetry": "Tg", "allowed_in": "Raman", "gruneisen_parameter": 27.2, "slope_cm-1_per_GPa": 11.3, "kinetic_energy_and_motion": "O 100%; stretches Mn–O"}, {"frequency_cm-1": 100, "symmetry": "Tu", "allowed_in": "infrared", "gruneisen_parameter": -0.5, "slope_cm-1_per_GPa": -0.2, "kinetic_energy_and_motion": "Mn 85%"}, {"frequency_cm-1": 167, "symmetry": "Tg", "allowed_in": "Raman", "gruneisen_parameter": 8.1, "slope_cm-1_per_GPa": 6.7, "kinetic_energy_and_motion": "O 100%; stretches Mn–O"}, {"frequency_cm-1": 177, "symmetry": "Tu", "allowed_in": "infrared", "gruneisen_parameter": 0.59, "slope_cm-1_per_GPa": 0.5, "kinetic_energy_and_motion": "Mn 64%, O 30%"}, {"frequency_cm-1": 213, "symmetry": "Eu", "allowed_in": "neither Raman nor infrared", "gruneisen_parameter": 0.31, "slope_cm-1_per_GPa": 0.3, "kinetic_energy_and_motion": "Mn 88%"}, {"frequency_cm-1": 230, "symmetry": "Au", "allowed_in": "neither Raman nor infrared", "gruneisen_parameter": 0.35, "slope_cm-1_per_GPa": 0.4, "kinetic_energy_and_motion": "Mn 84%, O 16%"}, {"frequency_cm-1": 232, "symmetry": "Tu", "allowed_in": "infrared", "gruneisen_parameter": 0.77, "slope_cm-1_per_GPa": 0.9, "kinetic_energy_and_motion": "Mn 65%, O 34%"}, {"frequency_cm-1": 241, "symmetry": "Tg", "allowed_in": "Raman", "gruneisen_parameter": 2.3, "slope_cm-1_per_GPa": 2.8, "kinetic_energy_and_motion": "O 100%"}, {"frequency_cm-1": 288, "symmetry": "Eg", "allowed_in": "Raman", "gruneisen_parameter": 0.58, "slope_cm-1_per_GPa": 0.8, "kinetic_energy_and_motion": "O 100%"}, {"frequency_cm-1": 303, "symmetry": "Tu", "allowed_in": "infrared", "gruneisen_parameter": 1.31, "slope_cm-1_per_GPa": 2.0, "kinetic_energy_and_motion": "Mn 54%, O 45%"}, {"frequency_cm-1": 311, "symmetry": "Tu", "allowed_in": "infrared", "gruneisen_parameter": 0.86, "slope_cm-1_per_GPa": 1.3, "kinetic_energy_and_motion": "Mn 60%, O 39%"}, {"frequency_cm-1": 393, "symmetry": "Tu", "allowed_in": "infrared", "gruneisen_parameter": 1.25, "slope_cm-1_per_GPa": 2.4, "kinetic_energy_and_motion": "Mn 82%, O 18%"}, {"frequency_cm-1": 427, "symmetry": "Tu", "allowed_in": "infrared", "gruneisen_parameter": 1.2, "slope_cm-1_per_GPa": 2.5, "kinetic_energy_and_motion": "Mn 64%, O 33%"}, {"frequency_cm-1": 443, "symmetry": "Ag", "allowed_in": "Raman", "gruneisen_parameter": 0.71, "slope_cm-1_per_GPa": 1.6, "kinetic_energy_and_motion": "O 100%"}, {"frequency_cm-1": 469, "symmetry": "Ag", "allowed_in": "Raman", "gruneisen_parameter": 0.8, "slope_cm-1_per_GPa": 1.9, "kinetic_energy_and_motion": "O 100%; stretches Mn–O"}, {"frequency_cm-1": 477, "symmetry": "Tg", "allowed_in": "Raman", "gruneisen_parameter": 1.43, "slope_cm-1_per_GPa": 3.4, "kinetic_energy_and_motion": "O 100%; stretches Mn–O"}, {"frequency_cm-1": 496, "symmetry": "Tu", "allowed_in": "infrared", "gruneisen_parameter": 1.71, "slope_cm-1_per_GPa": 4.2, "kinetic_energy_and_motion": "O 83%, Mn 17%; stretches Mn–O"}, {"frequency_cm-1": 521, "symmetry": "Au", "allowed_in": "neither Raman nor infrared", "gruneisen_parameter": 2.28, "slope_cm-1_per_GPa": 5.9, "kinetic_energy_and_motion": "O 84%, Mn 16%; stretches Mn–O"}, {"frequency_cm-1": 528, "symmetry": "Tu", "allowed_in": "infrared", "gruneisen_parameter": 1.38, "slope_cm-1_per_GPa": 3.6, "kinetic_energy_and_motion": "O 74%, Mn 25%; stretches Mn–O"}, {"frequency_cm-1": 530, "symmetry": "Eu", "allowed_in": "neither Raman nor infrared", "gruneisen_parameter": 2.26, "slope_cm-1_per_GPa": 5.9, "kinetic_energy_and_motion": "O 88%; stretches Mn–O"}, {"frequency_cm-1": 546, "symmetry": "Eg", "allowed_in": "Raman", "gruneisen_parameter": 0.85, "slope_cm-1_per_GPa": 2.3, "kinetic_energy_and_motion": "O 100%; stretches Mn–O"}, {"frequency_cm-1": 587, "symmetry": "Tu", "allowed_in": "infrared", "gruneisen_parameter": 1.63, "slope_cm-1_per_GPa": 4.8, "kinetic_energy_and_motion": "O 90%; stretches Mn–O"}], "bulk_modulus_GPa": 201}, "ground_state": {"method": "r²SCAN+U", "program": "dft", "energy_above_hull_meV_per_atom": 48, "magnetic_order": "ferromagnetic", "kind_of_order_is_decided_in_this_method": false}, "notes_on_the_results": {"notes": ["In frozen waves, with the same functional and other k-points, the mode nearest to the one at 84 cm⁻¹ lies at 72, so that frequency is doubtful.", "The line at 84 cm⁻¹ would turn imaginary within the range of volume, so its slope holds only close to the relaxed crystal.", "If it's really a metal, free electrons largely hide the infrared lines.", "Its harmonic spectrum, by frozen waves, has a mode of 65i cm⁻¹ at H, so the crystal may distort at 0 K, and all of this is for the undistorted structure. r²SCAN can invent an imaginary mode in a magnetic metal: in our test it gave a stable ferromagnet (hcp Co) a large one, in two programs.", "The remaining notes are on the crystal's structure and ground state.", "The Mn ions lie on a symmetry axis and, by a rough count from the net moment, may have their d level partly filled, and no run started from a Jahn–Teller distortion that alternates from ion to ion. So r²SCAN+U could have missed a gap that needs such a distortion, or an order of the orbitals or charges.", "The crystal comes out as a metal with its U, which suits insulators: a U favours moments, and an order of charges or orbitals that would open a gap can be missed."]}, "run_times": {"this_property": ["r²SCAN+U relaxation in a fixed cell, 3 runs (20 atoms, 8×8×8 k-mesh, spin-polarised): from 22 s (4 steps) to 27 s (3 steps) on 16 vCPUs (AMD EPYC), summing to 73 s.", "r²SCAN+U finite-difference Γ-point phonons with their ground state, 3 runs (20 atoms, 8×8×8 k-mesh, spin-polarised): 14 to 19 min each on 16 vCPUs (AMD EPYC), summing to 48 min.", "Together these used 13 vCPU-hours."]}}